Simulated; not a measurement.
{"reaction": "GaEt3(C2H4) → GaEt3 + C2H4", "what": "Loss of C2H4 from triethyl(ethylene)gallium as a neutral molecule, in the gas", "ligands": {"Et": "ethyl", "C2H4": "ethylene"}, "about": "Each species is calculated as one uncharged molecule in vacuum, in its lowest form found, whatever its form in a real solid, liquid or vapour. Molecules are chosen to fill series, and some have never been made.", "series": ["Loss of L from GaEt3L as a neutral molecule, in the gas", "Loss of C2H4 from Ga(C2H4)Z3 as a neutral molecule, in the gas"], "method": {"program": "The DFT code, in Gaussian basis sets, with all electrons and scalar relativity (X2C).", "structures": "Shapes, conformers and spins were searched with the learned potential OrbMol-v2. The lowest few of each spin were then relaxed in PBE0-D3(BJ), which also gave the harmonic vibrations. That used x2c-TZVPPall on C and H, and the energies' basis on other atoms.", "energies": "Single points on those structures, each with a search for lower electronic states, in x2c-TZVPPall (quadruple zeta from K on) with added diffuse functions, and with no counterpoise correction. Open shells are unrestricted, and so is a singlet where that lowers it. Each species has the spin that is lowest in ωB97M-V, which is the main method. ωB97M(2) is a double hybrid.", "CCSD(T)": "On restricted Hartree–Fock orbitals, in x2c-TZVPPall, plus MP2's change on going to x2c-QZVPPall with added diffuse functions. Hf to Hg instead have cc-pwCVTZ-PP and cc-pwCVQZ-PP, with core potentials. The valence is correlated, with any shells just under it, and the rest is frozen. It isn't extrapolated to a complete basis.", "thermal_terms": "An ideal gas at 1 bar, of rigid rotors with PBE0-D3(BJ)'s unscaled harmonic vibrations. The entropy of modes under about 100 cm⁻¹ is damped by Grimme's formula. Only one conformer counts, so entropies and free energies of floppy molecules are rough. All the methods share these terms, and the spin–orbit shift.", "charges_and_bond_orders": "Intrinsic charges and spin populations come from the DFT code's own form of intrinsic atomic orbitals, and bond orders are Wiberg–Mayer indices in similar orbitals.", "spin_orbit_coupling": "Only degenerate radicals' first-order lowering is counted, from their PBE0 orbitals, or for a free atom from the DFT code's built-in PBE atom."}, "check_against_measurements": "On 25 measured binding enthalpies of neutral ligands (mostly CO on transition metals, and amines and ethers on group 13), ωB97M-V is off by a mean of 13 kJ/mol (12%), and misses the marks that were set beforehand. Its changes between like molecules are 52% off, and 23 of the 27 clear ones have the right sign. The other methods' mean errors are PBE0-D3(BJ) 14% (a miss), r²SCAN-D4 17% (a miss), ωB97M(2) 27% (a miss), CCSD(T) 9.9% on 18. CCSD(T)'s leaves out 2 cases with a free Cu atom or opposed spins, withheld by a rule made after this check showed that such values can be far off.", "check_of_the_search": "Of 139 random reactions that were searched again, with 2.5 times the effort and other random starts, 0 of 263 species and 2 of 32 saddles came out over 4 kJ/mol lower. The largest fall in a barrier was 41 kJ/mol (13%). The reaction enthalpies moved by a mean of 0.1 kJ/mol (0.04%). That leaves out 1 whose repeat hadn't ended.", "products_less_reactants": {"enthalpy_at_298_K_kJ_per_mol": {"ωB97M-V": 27.1, "PBE0-D3(BJ)": 26.8, "r²SCAN-D4": 27.5, "ωB97M(2)": 25.7, "CCSD(T)": 25.8}, "agreement": "The 5 values agree on its sign. They span 2 kJ/mol, or 7% of ωB97M-V's.", "its_parts_kJ_per_mol": {"ωB97M-V electronic energy": 33.6, "spin–orbit shift": 0.0, "PBE0-D3(BJ) zero-point energy": -6.9, "heating to 298 K": 0.4}, "PBE0-D3(BJ)_entropy_at_298_K_J_per_mol_K": 136, "ωB97M-V_Gibbs_energy_at_1_bar_kJ_per_mol": {"298 K": -13, "500 K": -42, "700 K": -69}, "D3(BJ)_dispersion's_part_of_PBE0's_value_kJ_per_mol": 18.5}, "the_broken_bond_in_PBE0-D3(BJ)": {"ligand": "C2H4", "binds": "not bonded to the centre", "distances_Å": {"Ga–C": [2.767, 2.774]}, "sum_of_those_bonds'_orders": 0.21, "ligand's_intrinsic_charge_e": 0.1, "ligand's_Bader_charge_e": 0.05, "electronic_energy_to_part_the_unrelaxed_fragments_kJ_per_mol": 41, "their_relaxation_afterwards_kJ_per_mol": {"the rest": -7, "the ligand": 0}}, "ceilings_on_the_rate": {"method": "A rough ceiling, as no path was searched: the equilibrium constant, times the rate at which the two products would rejoin if every collision of hard spheres 5 Å across did so, and at most kT/h. A barrier to rejoining, a change of spin or the need to line up makes the real rate lower, perhaps by powers of ten. It's the forward rate alone, in the high-pressure limit, so a small molecule at a reactor's pressure can be far slower, and a surface far faster. The rates aren't checked against measurements, and an error of 10 kJ/mol changes one 8-fold at 300 °C. The methods share their entropies, whose error can be tenfold too, and isn't in the spread.", "200 °C": "In every method it's at the cap that kT/h sets, 10^13.0 per s, so the energies don't limit it.", "300 °C": "In every method it's at the cap that kT/h sets, 10^13.1 per s, so the energies don't limit it.", "400 °C": "In every method it's at the cap that kT/h sets, 10^13.1 per s, so the energies don't limit it."}, "species": [{"species": "GaEt3(C2H4)", "name": "triethyl(ethylene)gallium", "formula": "C8H19Ga", "spin": "singlet", "starts_relaxed": {"by the learned potential": 56, "by DFT, until clearly higher": 3}, "in_PBE0-D3(BJ)": {"bonds_to_the_centre": [{"ligand": "Et", "count": 3, "distances_Å": {"Ga–C": 1.988}, "bond_order": 0.85, "relaxed_force_constant_N_per_m": 203, "ligand's_intrinsic_charge_e": -0.3}, {"ligand": "C2H4", "count": 1, "binds": "not bonded to the centre", "distances_Å": {"Ga–C": [2.767, 2.774]}, "sum_of_those_bonds'_orders": 0.21, "ligand's_intrinsic_charge_e": 0.1}], "angles_degrees": {"C–Ga–C": [118, 119, 120]}, "centre's_charge_e": {"intrinsic": 0.8, "Bader": 1.28}, "dipole_moment_D": 1.29, "highest_filled_level_eV": -6.6, "orbital_gap_eV": 5.88, "zero_point_energy_kJ_per_mol": 648.7, "entropy_at_298_K_J_per_mol_K": 524, "strongest_harmonic_infrared_bands_[cm⁻¹,km/mol]": [[542, 73], [1005, 125], [3025, 225], [3083, 134], [3102, 129]], "atoms_Å": "Ga 0.000 0.000 0.000; C 1.360 0.430 -2.609; C 1.600 0.410 -1.105; H 0.934 -0.514 -2.959; H 2.279 0.600 -3.178; H 0.656 1.214 -2.900; H 2.325 -0.375 -0.856; H 2.066 1.342 -0.774; C 1.076 1.024 2.573; C 0.196 -0.064 1.971; H 2.071 1.032 2.122; H 1.210 0.906 3.652; H 0.651 2.021 2.417; H -0.793 -0.065 2.439; H 0.624 -1.049 2.196; C -2.680 -1.287 0.036; C -1.521 -0.917 -0.881; H -2.354 -1.941 0.849; H -3.485 -1.807 -0.493; H -3.124 -0.406 0.507; H -1.111 -1.820 -1.348; H -1.868 -0.301 -1.717; C -1.625 2.230 0.283; C -0.544 2.691 -0.340; H -1.693 2.216 1.365; H -2.484 1.867 -0.267; H -0.482 2.723 -1.421; H 0.308 3.072 0.210"}}, {"species": "GaEt3", "name": "triethylgallium (TEGa)", "formula": "C6H15Ga", "spin": "singlet", "starts_relaxed": {"by the learned potential": 32, "by DFT, until clearly higher": 3}, "in_PBE0-D3(BJ)": {"bonds_to_the_centre": [{"ligand": "Et", "count": 3, "distances_Å": {"Ga–C": 1.974}, "bond_order": 0.86, "relaxed_force_constant_N_per_m": 217, "ligand's_intrinsic_charge_e": -0.29}], "angles_degrees": {"C–Ga–C": [120]}, "centre's_charge_e": {"intrinsic": 0.88, "Bader": 1.28}, "dipole_moment_D": 0.02, "highest_filled_level_eV": -6.82, "orbital_gap_eV": 6.27, "zero_point_energy_kJ_per_mol": 507.6, "entropy_at_298_K_J_per_mol_K": 442, "strongest_harmonic_infrared_bands_[cm⁻¹,km/mol]": [[552, 59], [561, 51], [3028, 222], [3091, 105], [3107, 108]], "atoms_Å": "Ga 0.000 0.000 0.000; C 2.707 -1.187 0.289; C 1.537 -1.037 -0.676; H 3.120 -0.216 0.574; H 2.404 -1.682 1.215; H 3.526 -1.773 -0.138; H 1.160 -2.021 -0.981; H 1.864 -0.566 -1.610; C -1.190 1.542 2.240; C 0.019 0.703 1.844; H -1.132 1.892 3.275; H -2.121 0.979 2.142; H -1.291 2.427 1.607; H 0.126 -0.157 2.516; H 0.945 1.273 1.975; C -1.428 -0.180 -2.598; C -1.562 0.319 -1.164; H -1.241 -1.256 -2.635; H -2.328 0.012 -3.190; H -0.595 0.302 -3.115; H -2.427 -0.145 -0.675; H -1.778 1.393 -1.146"}}, {"species": "C2H4", "name": "ethylene", "formula": "C2H4", "smiles": "C=C", "spin": "singlet"}], "notes_on_the_results": {"remarks": ["In the lowest form found, C2H4 is only loosely held, over 1.3 times the sum of the covalent radii from the centre."]}, "run_times": ["search over shapes, conformers and spins, with the learned potential OrbMol-v2, 3 runs (6 to 28 atoms): 14 to 311 s each on 4 vCPUs (AMD EPYC).", "PBE0-D3(BJ) relaxations and vibrations, in the DFT code (28 atoms): 221 s on 16 vCPUs (AMD EPYC).", "single points in four functionals, with PBE0's charges and bond orders, in the DFT code (28 atoms): 102 s on 16 vCPUs (AMD EPYC).", "PBE0-D3(BJ) relaxations and vibrations, in the DFT code (22 atoms): 119 s on 8 vCPUs (AMD EPYC).", "single points in four functionals, with PBE0's charges and bond orders, in the DFT code (22 atoms): 74 s on 8 vCPUs (AMD EPYC).", "PBE0-D3(BJ) relaxations and vibrations, in the DFT code (6 atoms): 10 s on 4 vCPUs (AMD EPYC).", "single points in four functionals, with PBE0's charges and bond orders, in the DFT code (6 atoms): 17 s on 4 vCPUs (AMD EPYC).", "CCSD(T) in a triple-zeta basis, and MP2 in a quadruple-zeta one, in the DFT code (28 atoms): 30 s on one H200.", "CCSD(T) in a triple-zeta basis, and MP2 in a quadruple-zeta one, in the DFT code (22 atoms): 157 s on 32 vCPUs (AMD EPYC).", "CCSD(T) in a triple-zeta basis, and MP2 in a quadruple-zeta one, in the DFT code (6 atoms): 5 s on 4 vCPUs (AMD EPYC).", "PBE0-D3(BJ) single points of the two unrelaxed fragments, in the DFT code (22 atoms): 13 s on 8 vCPUs (AMD EPYC)."]}